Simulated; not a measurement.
{"formula": "W2TeSe2S", "space_group": "P3m1", "property": "effective masses", "method": {"name": "r²SCAN+rVV10 without spin–orbit coupling or phonons, as the bare bands' conductivity masses, averaged over each edge's carriers at 300 K", "program": "The DFT code and BoltzTraP2 26.3.1", "known_error": "Our tests don't cover masses that fail their checks, or that are from a gap under 0.1 eV."}, "notes": ["Carrier masses, by BoltzTraP2 on the DFT code's bands in r²SCAN+rVV10 without spin–orbit coupling, whose gap is 0.05 eV. They are averaged over the carriers in all of a band edge's valleys at 300 K, with one relaxation time. The figures in these notes are only a guide, and aren't given as values.", "Values are capped at 50 mₑ. A heavier mass is only rough, and the interpolation's noise can make it far too light."], "caution": "Some of these results are doubtful; see the notes after them.", "values": {"electron_mass_mₑ": null, "hole_mass_mₑ": null}, "structure": {"cell": {"a": 3.318, "c": 26.561}, "sites": [["W", "1a", 0, 0, 0], ["W", "1a", 0, 0, 0.4857], ["W", "1b", "1/3", "2/3", 0.2388], ["W", "1b", "1/3", "2/3", 0.7471], ["Te", "1a", 0, 0, 0.6759], ["Te", "1a", 0, 0, 0.8183], ["Se", "1a", 0, 0, 0.1763], ["Se", "1a", 0, 0, 0.3012], ["Se", "1b", "1/3", "2/3", 0.4232], ["Se", "1b", "1/3", "2/3", 0.5481], ["S", "1b", "1/3", "2/3", 0.057], ["S", "1b", "1/3", "2/3", 0.9429]], "relaxed_in": "r²SCAN+rVV10", "starting_structure": "a calculated one from the Alexandria database"}, "ground_state": {"method": "r²SCAN+rVV10", "program": "dft", "energy_above_hull_meV_per_atom": 54, "magnetic_order": "none"}, "notes_on_the_results": {"notes": ["Electrons, whose edge lies at K: 0.28 mₑ in the ab plane and over 100000 along c, with a harmonic mean of 0.42. Their density-of-states mass, with all bands and valleys, is 0.92 mₑ. At the edge's own wavevector, the next band lies 0.92 eV higher. Among the states within 0.1 eV of the edge, that vertical distance falls to about 0.90 eV.", "Holes, whose edge lies at M: 0.47 mₑ in the ab plane and over 100000 along c, with a harmonic mean of 0.71. Their density-of-states mass, with all bands and valleys, is 2.71 mₑ. At the edge's own wavevector, the next band lies 1.34 eV lower. Among the states within 0.1 eV of the edge, that vertical distance falls to about 1.20 eV.", "With a gap under 0.1 eV the masses are unsure, since a slight error in the levels could close it, or change a light mass greatly.", "The remaining notes are on the crystal's structure and ground state.", "In r²SCAN+rVV10, a gap as narrow as this crystal's is often half the real one, or less.", "Spin–orbit coupling takes the ground state's density of states at the Fermi level from 0.00 to 0.03 per eV per atom."]}, "run_times": {"this_property": ["r²SCAN+rVV10 single point with band energies, 5 runs (12 atoms, 225 k-points): from 10 s (bands at 40 k-points) to 45 s (bands at 320 k-points) on 16 vCPUs (AMD EPYC), summing to 2.1 min.", "r²SCAN+rVV10 single point with band energies (12 atoms, 225 k-points, bands at 2 k-points): 15 s on 4 vCPUs (AMD EPYC).", "BoltzTraP2, band interpolation and Boltzmann transport (12 atoms, 5 bands, 288 irreducible k-points): 5 s on 4 vCPUs (AMD EPYC).", "Together these used 35 vCPU-minutes."]}}